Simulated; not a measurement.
{"formula": "Sc2CoAl8", "space_group": "P4/mmm", "property": "Bader charges", "method": {"name": "r²SCAN, with Bader's analysis of the density", "program": "our DFT code", "known_error": "In our tests on over 100 crystals, our DFT code's and VASP's mean charges of an element differed by 0.01 e in the median, and by about 0.3 e at most, in perchlorates, where our DFT code's match a calculation with all the electrons."}, "notes": ["Sites are numbered by element in the order of the structure's list, and are given only where an element's atoms differ by 0.05 e or more.", "A Bader charge is not an oxidation state: in a salt it's usually smaller, and in an alloy it also counts how the atoms share the space.", "Our own script averages the atoms' charges, and gives any maximum of the density on a bond between two like atoms of a non-metal or metalloid to those atoms.", "Electrons between the atoms, as in an electride, count as an atom's unless the density has a maximum there."], "values": {"mean_charges_e": {"Sc": 1.29, "Co": -4.19, "Al": 0.2}, "charges_of_unlike_sites_e": {"Al1": -0.42, "Al2": -0.59, "Al3": 0.91}, "mean_basin_volumes_Å3": {"Sc": 11.4, "Co": 30.9, "Al": 15.8}}, "structure": {"cell": {"a": 4.094, "c": 10.736}, "sites": [["Sc", "2g", 0, 0, 0.3089], ["Co", "1a", 0, 0, 0], ["Al", "2e", 0, 0.5, 0.5], ["Al", "2h", 0.5, 0.5, 0.3081], ["Al", "4i", 0, 0.5, 0.1205]], "relaxed_in": "r²SCAN", "starting_structure": "a calculated one from the Alexandria database"}, "ground_state": {"method": "r²SCAN", "program": "our DFT code", "energy_above_hull_meV_per_atom": 0, "magnetic_order": "none"}, "run_times": {"this_property": ["Our DFT code, r²SCAN single point with Bader charges (11 atoms, 486 k-points): 26 s on 4 vCPUs (AMD EPYC)."]}}